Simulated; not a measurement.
{"series": "Scattering at the faces of Ru (hcp), with half of a further layer, on random sites, and then about 8 O atoms on each nm², laid at random and annealed", "what_changes": "the face", "about": "These values are gathered from the members' own records, and the series may have further members that aren't given here. A pair of members is compared in the methods that have both. The methods disagree on it if two put it in opposite orders, each by more than any stated margin, and it's otherwise too close to tell if one is within that margin. Signs are counted likewise. A percentage is null where the mean size is within the margin. Agreement between methods doesn't show that they're right.", "quantities": [{"quantity": "drift_lost", "methods_and_checks": ["Plane-wave PAW DFT in the DFT code gave the probabilities with which the face reflects each Bloch state at the Fermi level of a half-infinite crystal into each other one. Boltzmann's equation then gave what that costs a current along the face, with the crystal's own band velocities and one mean free path for all states. Nothing is fitted. Structures were relaxed in r²SCAN (with rVV10 under a sheet), in cells about 1 nm wide, but for steps and ordered layers. A learned potential first relaxed any defects and roughness, and annealed or melted any cover that was laid at random, which may have ordered. All methods share those structures. Faces and their endings were chosen by their geometry, and not by their energies. drift_lost is 0 for a face that keeps every electron's velocity along it, and 1 for a diffuse one, and it passes 1 where electrons are turned back. One minus it is the specularity that gives a thick film the same resistivity under Fuchs' boundary condition on this crystal's own Fermi surface. That isn't the one that the free-electron formula would fit, nor the share that keeps its wavevector. The added resistivity times the thickness is for one such face on a film that is much thicker than the mean free path, and doesn't depend on that path. Both are means over the current's directions in the face, unless one is named. A point defect's cross-section is the rise in drift_lost over the flat bare face's, times the area for each defect. The atoms are frozen. Left out are roughness on scales beyond the cell, any conduction by surface states or by a covering layer itself, collisions while an electron lingers at the face, and a thin film's own quantised bands. This method missed its lab check. The main method differed from 14 measured rises in resistivity of thin single-crystal films, of 6 elemental metals, by a factor of 1.8 on average (all too low), with a guessed roughness or cover and the other face diffuse. In the one magnet it was over fourfold too low. It differed from 12 measured effects of covering or roughening a face by a factor of 2.0 on average, and on differences between one metal's covers did hardly better than predicting none. Nearly all of those measurements are from one laboratory. No compound has a firm check. Earlier calculations of scattering at faces missed too. For adsorbates in eight small cells, a cutoff of 570 eV, a thicker slab and a denser self-consistent mesh each moved drift_lost by at most 1.5%, four times the summed k-points by at most 3% (but one bare face's by 7%), and a deeper and finer relaxation by at most 6%. Cells 1.5 times as wide moved it by at most 3% for four rough faces and by +13% for an oxidised one, and raised four lone adsorbates' cross-sections by 0 to 23%. A smearing of 0.2 eV can itself change a face's reflections. Quantum wave packets, in tight-binding models fitted to DFT, were run on wide unrelaxed films 4 to 10 nm thick, with a lifetime of 15 fs. Their rise over the bulk's resistivity was the following multiple of this model's for the same finite film: 1.07 to 1.4 for rough Cu(111) and Cu(100), 1.4 to 1.6 for rough Rh(111), 1.6 to 2.4 for rough Mo(100), 0.8 to 0.9 for flat Cu(111), 1.2 to 1.3 for flat Rh(111), and 1.6 to 1.9 for flat Mo(100). On flat Cu(100) they gave a rise of 2 to 4%, where this model gives under 0.5%."], "members": [{"member": "Ru(0001)", "note": "A whole layer of the conductor is 2.13 Å thick.", "r²SCAN": 0.842, "PBEsol": 0.848, "LAK": 0.832}, {"member": "Ru(10-10), ending in Ru that lies 0.78 Å above the next layer", "note": "A whole layer of the conductor is 2.34 Å thick.", "r²SCAN": 0.83, "PBEsol": 0.829, "LAK": 0.831}], "agreement": {"margin": 0.02, "all methods": {"on_each_member's_sign": {"agree": 2, "disagree": 0}, "on_each_pair's_order": {"agree": 0, "disagree": 0, "too_close_to_tell": 1}}, "PBEsol against r²SCAN": {"on_each_member's_sign": {"agree": 2, "disagree": 0}, "on_each_pair's_order": {"agree": 0, "disagree": 0, "too_close_to_tell": 1}, "mean_difference": 0.0025, "mean_absolute_difference_as_percent_of_the_mean_size": 0.4, "mean_absolute_difference_in_changes_between_members_as_percent_of_their_mean_size": null}, "LAK against r²SCAN": {"on_each_member's_sign": {"agree": 2, "disagree": 0}, "on_each_pair's_order": {"agree": 0, "disagree": 0, "too_close_to_tell": 1}, "mean_difference": -0.0045, "mean_absolute_difference_as_percent_of_the_mean_size": 0.7, "mean_absolute_difference_in_changes_between_members_as_percent_of_their_mean_size": null}}}, {"quantity": "one face's added resistivity times the film's thickness, in µΩ cm nm", "methods_and_checks": ["Plane-wave PAW DFT in the DFT code gave the probabilities with which the face reflects each Bloch state at the Fermi level of a half-infinite crystal into each other one. Boltzmann's equation then gave what that costs a current along the face, with the crystal's own band velocities and one mean free path for all states. Nothing is fitted. Structures were relaxed in r²SCAN (with rVV10 under a sheet), in cells about 1 nm wide, but for steps and ordered layers. A learned potential first relaxed any defects and roughness, and annealed or melted any cover that was laid at random, which may have ordered. All methods share those structures. Faces and their endings were chosen by their geometry, and not by their energies. drift_lost is 0 for a face that keeps every electron's velocity along it, and 1 for a diffuse one, and it passes 1 where electrons are turned back. One minus it is the specularity that gives a thick film the same resistivity under Fuchs' boundary condition on this crystal's own Fermi surface. That isn't the one that the free-electron formula would fit, nor the share that keeps its wavevector. The added resistivity times the thickness is for one such face on a film that is much thicker than the mean free path, and doesn't depend on that path. Both are means over the current's directions in the face, unless one is named. A point defect's cross-section is the rise in drift_lost over the flat bare face's, times the area for each defect. The atoms are frozen. Left out are roughness on scales beyond the cell, any conduction by surface states or by a covering layer itself, collisions while an electron lingers at the face, and a thin film's own quantised bands. This method missed its lab check. The main method differed from 14 measured rises in resistivity of thin single-crystal films, of 6 elemental metals, by a factor of 1.8 on average (all too low), with a guessed roughness or cover and the other face diffuse. In the one magnet it was over fourfold too low. It differed from 12 measured effects of covering or roughening a face by a factor of 2.0 on average, and on differences between one metal's covers did hardly better than predicting none. Nearly all of those measurements are from one laboratory. No compound has a firm check. Earlier calculations of scattering at faces missed too. For adsorbates in eight small cells, a cutoff of 570 eV, a thicker slab and a denser self-consistent mesh each moved drift_lost by at most 1.5%, four times the summed k-points by at most 3% (but one bare face's by 7%), and a deeper and finer relaxation by at most 6%. Cells 1.5 times as wide moved it by at most 3% for four rough faces and by +13% for an oxidised one, and raised four lone adsorbates' cross-sections by 0 to 23%. A smearing of 0.2 eV can itself change a face's reflections. Quantum wave packets, in tight-binding models fitted to DFT, were run on wide unrelaxed films 4 to 10 nm thick, with a lifetime of 15 fs. Their rise over the bulk's resistivity was the following multiple of this model's for the same finite film: 1.07 to 1.4 for rough Cu(111) and Cu(100), 1.4 to 1.6 for rough Rh(111), 1.6 to 2.4 for rough Mo(100), 0.8 to 0.9 for flat Cu(111), 1.2 to 1.3 for flat Rh(111), and 1.6 to 1.9 for flat Mo(100). On flat Cu(100) they gave a rise of 2 to 4%, where this model gives under 0.5%."], "members": [{"member": "Ru(0001)", "note": "A whole layer of the conductor is 2.13 Å thick.", "r²SCAN": 6.02, "PBEsol": 6.1, "LAK": 5.96}, {"member": "Ru(10-10), ending in Ru that lies 0.78 Å above the next layer", "note": "A whole layer of the conductor is 2.34 Å thick.", "r²SCAN": 5.61, "PBEsol": 5.62, "LAK": 5.62}], "agreement": {"margin": 0.3, "all methods": {"on_each_member's_sign": {"agree": 2, "disagree": 0}, "on_each_pair's_order": {"agree": 1, "disagree": 0}}, "PBEsol against r²SCAN": {"on_each_member's_sign": {"agree": 2, "disagree": 0}, "on_each_pair's_order": {"agree": 1, "disagree": 0}, "mean_difference": 0.045, "mean_absolute_difference_as_percent_of_the_mean_size": 0.8, "mean_absolute_difference_in_changes_between_members_as_percent_of_their_mean_size": 17.1}, "LAK against r²SCAN": {"on_each_member's_sign": {"agree": 2, "disagree": 0}, "on_each_pair's_order": {"agree": 1, "disagree": 0}, "mean_difference": -0.025, "mean_absolute_difference_as_percent_of_the_mean_size": 0.6, "mean_absolute_difference_in_changes_between_members_as_percent_of_their_mean_size": 17.1}}}]}